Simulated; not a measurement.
{"formula": "Y3Ni7Si2", "space_group": "R-3m", "property": "plasma frequency and Fermi velocity", "method": {"name": "r²SCAN", "program": "The DFT code and BoltzTraP2 26.3.1", "known_error": "In our tests on 28 metals, its plasma frequencies missed the measured ones by 13% in the median and were mostly too high, most of all in the magnets Fe and FeSn, at 1.7 and 2.6 times the measured."}, "notes": ["BoltzTraP2 interpolated the bands from 968 irreducible k-points. The sums over the Fermi surface are at 300 K, without spin–orbit coupling. The plasma frequency is Drude's, unscreened. All electrons are taken to have one mean free path λ, which isn't calculated. Correlations that make electrons heavier are left out."], "structure": {"cell": {"a": 5.106, "c": 23.051}, "sites": [["Y", "3a", 0, 0, 0], ["Y", "6c", 0, 0, 0.1419], ["Ni", "3b", 0, 0, 0.5], ["Ni", "18h", 0.1645, 0.8355, 0.4108], ["Si", "6c", 0, 0, 0.3318]], "relaxed_in": "r²SCAN", "starting_structure": "a calculated one from the Alexandria database"}, "values": {"plasma_frequency_eV": 3.24, "rms_fermi_velocity_1e5_m_per_s": 2.8, "resistivity_times_mean_free_path_1e-16_ohm_m2": 14.8, "lowest_plasma_frequency_eV": 2.9, "highest_plasma_frequency_eV": 3.81, "resistivity_times_mean_free_path_along_best_axis_1e-16_ohm_m2": 10.8, "resistivity_times_mean_free_path_along_worst_axis_1e-16_ohm_m2": 18.1}, "ground_state": {"method": "r²SCAN", "program": "dft", "energy_above_hull_meV_per_atom": 48, "magnetic_order": "none"}, "notes_on_the_results": {"notes": ["The plasma frequency is 2.90 eV in the ab plane and 3.81 along c, with a root mean square of 3.24. On their own k-mesh, these sums have 0.74 states per eV and atom at the Fermi level.", "The resistivity times λ is 18.1 × 10⁻¹⁶ Ω m² in the ab plane and 10.8 along c, with a harmonic mean of 14.8."]}, "run_times": {"this_property": ["r²SCAN single point with band energies (12 atoms, 256 k-points, bands at 58 k-points): 14 s on 4 vCPUs (AMD EPYC).", "r²SCAN single point with band energies, 7 runs (12 atoms, 256 k-points): from 11 s to 28 s (both of those: bands at 484 k-points) on 16 vCPUs, summing to 2.1 min.", "BoltzTraP2, band interpolation and Boltzmann transport, 4 runs (12 atoms, 8 bands): from 3 s (58 irreducible k-points) to 7 s (968 irreducible k-points) on 4 vCPUs (Intel Xeon), summing to 17 s.", "Together these used 36 vCPU-minutes."]}}